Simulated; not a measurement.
{"material": "amorphous Sn₇₃Ga₂₁Zr₆ oxide", "nominal_atomic_percent": {"Ga": 7.25, "O": 65.46, "Sn": 25.22, "Zr": 2.07}, "how_its_cells_were_made": "The learned potential PET-MAD-S 1.6 cooled 6 melts of about 100 atoms (starting temperature 2900 to 3800 K) at 64 to 84 K/ps, with its pressure corrected to DFT's, to 45% of their starting temperature, and then to 300 K in a few ps. VASP, in r²SCAN+rVV10 without spin, then relaxed each glass's atoms and volume at 0 K. Springs kept the hot anions from pairing. So fast a quench leaves more disorder than a real glass has, and the composition may really crystallise or unmix.", "cell": "Number 2 of 6. One cell's values scatter about the glass's.", "atoms_in_the_cell": {"Ga": 6, "O": 63, "Sn": 25, "Zr": 2}, "structure": {"method": "A learned potential's quench, last relaxed in r²SCAN+rVV10 by our DFT code.", "cubic_cell_side_angstrom": 10.647, "positions_angstrom": {"Ga": [[6.7, 0.16, 10.62], [8.84, 8.07, 2.23], [0.89, 0.43, 9.46], [4.31, 3.85, 3.03], [4.68, 0.33, 2.01], [8.0, 5.55, 10.63]], "O": [[7.06, 9.06, 9.97], [5.14, 9.92, 0.58], [0.52, 10.53, 0.48], [4.17, 3.99, 1.08], [8.24, 9.95, 2.5], [5.9, 3.74, 8.65], [2.24, 0.09, 8.17], [10.61, 8.12, 3.01], [6.6, 6.4, 9.61], [4.81, 8.59, 8.46], [8.16, 1.82, 3.75], [9.99, 7.48, 8.87], [8.6, 5.0, 8.88], [9.22, 9.89, 5.29], [6.32, 1.38, 5.46], [9.45, 1.7, 6.12], [8.11, 6.13, 6.55], [0.32, 0.21, 3.0], [7.28, 3.65, 6.52], [2.13, 7.76, 8.28], [8.59, 0.32, 10.5], [7.36, 0.32, 7.6], [3.12, 4.06, 8.97], [8.87, 4.34, 3.5], [0.58, 2.86, 4.06], [2.26, 5.39, 6.57], [1.02, 5.48, 3.95], [0.89, 5.49, 8.98], [4.78, 5.89, 7.32], [5.46, 10.51, 3.61], [4.42, 2.03, 6.97], [9.65, 8.32, 0.54], [6.16, 1.43, 9.43], [1.49, 2.89, 1.78], [10.36, 7.14, 5.97], [1.45, 2.3, 6.78], [2.5, 8.01, 3.02], [2.45, 0.79, 4.93], [9.45, 2.6, 1.56], [2.81, 0.04, 2.02], [6.22, 1.64, 1.4], [7.62, 6.73, 1.46], [1.68, 5.31, 1.01], [6.16, 4.26, 3.11], [4.44, 10.03, 6.36], [3.85, 6.55, 10.24], [1.2, 2.25, 9.54], [3.69, 1.95, 10.16], [1.24, 9.3, 5.8], [3.51, 3.84, 4.88], [4.0, 2.0, 3.12], [3.07, 7.57, 5.52], [10.26, 10.39, 8.29], [5.83, 6.37, 4.89], [7.13, 4.0, 0.55], [10.25, 4.35, 6.26], [6.74, 9.01, 5.4], [9.78, 5.42, 0.87], [3.83, 5.65, 3.18], [7.98, 8.46, 7.63], [1.78, 7.92, 0.53], [5.11, 7.39, 1.68], [8.07, 7.37, 3.79]], "Sn": [[6.2, 9.42, 7.31], [7.44, 10.64, 4.36], [3.18, 6.67, 1.58], [1.48, 3.89, 5.55], [2.87, 2.1, 8.2], [4.02, 5.81, 5.39], [7.58, 3.08, 2.28], [2.87, 9.03, 7.05], [2.38, 3.47, 0.11], [8.5, 7.96, 5.68], [6.42, 2.07, 7.48], [4.41, 0.98, 5.08], [6.75, 5.37, 7.83], [8.94, 9.16, 9.32], [5.48, 2.99, 10.48], [9.96, 5.85, 7.6], [0.31, 6.74, 10.5], [9.56, 0.61, 1.58], [1.91, 1.49, 3.17], [6.38, 6.39, 3.02], [2.96, 5.98, 8.43], [1.33, 9.28, 1.95], [5.43, 7.92, 10.32], [1.2, 7.51, 4.61], [8.81, 3.31, 5.25]], "Zr": [[0.12, 0.33, 6.34], [0.1, 4.36, 2.46]]}}, "density": {"method": "The volume that VASP's r²SCAN+rVV10 gave after the learned potential's quench.", "known_error": "It was 4% from the measured density (root mean square) in 45 oxide glasses and dense films.", "g_per_cm3": 6.3}, "thermal_conductivity": {"method": "Calculated by the harmonic theory of Allen and Feldman, in r²SCAN+rVV10 without spin, by our plane-wave PAW DFT code. That relaxed the cell's atoms again at its volume, to 0.003 eV/Å, and found its force constants by perturbation theory, at 500 eV and Γ. They were interpolated to 4×4×4 wavevectors, with the long-ranged forces of the Born charges. A mode's diffusivity sums its couplings to the others by the heat flux, and we gave that sum's delta function a Gaussian's standard deviation of 1.2 meV, which is four spacings of the lower half of the modes. The modes have Bose–Einstein statistics, and the structure is frozen at every temperature. Anharmonicity, the long free paths of sound waves, any electrons' heat and a film's interfaces are left out.", "known_error": "It usually reads low, and it failed its check on films. For about 55 bulk oxide glasses at room temperature, it gave a median 0.8 of the measured value, and 0.65 to 1.1 for eight in ten. About a quarter of those were measured as diffusivities, which we multiplied by our own heat capacities. For 19 oxide and nitride films the median was 0.8 too, but that range was 0.5 to 1.6, and it predicted the changes between one laboratory's films no better than assuming none. In–Zn and In–Ga–Zn oxides read 0.45 to 0.75, and no oxide of Hf or Zr could be checked. Other temperatures are nearly unchecked, and the cold values can be much lower still, as Si₃N₄'s was at 100 K.", "at_300_k_w_per_m_k": 0.848, "along_x_y_and_z_at_300_k_w_per_m_k": [0.828, 0.808, 0.907], "by_temperature_w_per_m_k": {"100 K": 0.439, "150 K": 0.597, "200 K": 0.71, "250 K": 0.791, "300 K": 0.848, "400 K": 0.918, "500 K": 0.957, "600 K": 0.98}}, "dielectric_response": {"method": "Perturbation theory in r²SCAN+rVV10 by our DFT code, on a shifted 2×2×2 mesh, with the ions' part from the harmonic modes at Γ. One soft mode can dominate that part in a cell.", "known_error": "These weren't themselves checked against measurements. In 356 oxide cells both constants were a median 2% above those of a method in VASP, whose static constant erred by about 25% against measured oxides. That one was 1.6 to 1.8 times too high for five of nine films with much La or Zr, and only 0.4 to 0.6 of the four highest measured constants, those of Nb₂O₅, SrTa₂O₆, LaLuO₃ and a bismuth borate.", "electronic_dielectric_constant": 4.19, "static_dielectric_constant": 15.2, "mean_born_charges_e": {"Ga": 3.07, "O": -2.1, "Sn": 4.13, "Zr": 5.18}}, "run_times": ["r²SCAN+rVV10 relaxation, perturbation theory with a field and Allen–Feldman sums in our DFT code (96 atoms): 687 s on 16 vCPUs (AMD EPYC)."]}